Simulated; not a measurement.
{"formula": "WO2(TeO3)", "space_group": "Cc", "property": "Bader charges", "method": {"name": "r²SCAN, with Bader's analysis of the density", "program": "our DFT code", "known_error": "In our tests on over 100 crystals, our DFT code's and VASP's mean charges of an element differed by 0.01 e in the median, and by about 0.3 e at most, in perchlorates, where our DFT code's match a calculation with all the electrons."}, "notes": ["Sites are numbered by element in the order of the structure's list, and are given only where an element's atoms differ by 0.05 e or more.", "A Bader charge is not an oxidation state: in a salt it's usually smaller, and in an alloy it also counts how the atoms share the space.", "Our own script averages the atoms' charges, and gives any maximum of the density on a bond between two like atoms of a non-metal or metalloid to those atoms.", "The values leave out spin–orbit coupling.", "The remaining notes are on the crystal's structure and ground state.", "The gap in r²SCAN is typically 20 to 30% too narrow, by our tests."], "values": {"mean_charges_e": {"W": 3.14, "Te": 2.53, "O": -1.14}, "charges_of_unlike_sites_e": {"O1": -1.2, "O2": -0.99, "O3": -1.22, "O4": -1.19, "O5": -1.08}, "mean_basin_volumes_Å3": {"W": 8.9, "Te": 16.4, "O": 14.7}}, "structure": {"cell": {"a": 8.432, "b": 6.628, "c": 7.568, "beta": 110.94}, "sites": [["W", "4a", 0, 0.0067, 0], ["Te", "4a", 0.0165, 0.4672, 0.7432], ["O", "4a", 0.0249, 0.2836, 0.5506], ["O", "4a", 0.2176, 0.0424, 0.0532], ["O", "4a", 0.2494, 0.446, 0.8841], ["O", "4a", 0.4468, 0.2216, 0.3912], ["O", "4a", 0.4859, 0.4298, 0.7228]], "relaxed_in": "r²SCAN", "starting_structure": "a calculated one from the Alexandria database"}, "ground_state": {"method": "r²SCAN", "program": "our DFT code", "energy_above_hull_meV_per_atom": 47, "magnetic_order": "none"}, "run_times": {"this_property": ["Our DFT code, r²SCAN single point with Bader charges (14 atoms, 196 k-points): 29 s on 4 vCPUs (AMD EPYC)."]}}